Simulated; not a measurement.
{"formula": "NiIn2SnTe", "space_group": "P4/mmm", "property": "band gap", "method": {"name": "HSE06, without phonons or spin–orbit coupling, but for the values that name the coupling", "program": "dft", "known_error": "In our tests HSE06 closed several narrow gaps, of up to 0.3 eV, and an optical one of 0.75 eV. A zero can also be false where the real crystal has a lower symmetry."}, "notes": ["The calculation keeps the crystal's symmetry, so it could miss a gap that needs orbitals or charges to order, or atoms to pair."], "values": {"band_gap_eV": 0.0, "band_gap_with_spin_orbit_eV": 0.0}, "structure": {"cell": {"a": 5.011, "c": 4.909}, "sites": [["Ni", "1a", 0, 0, 0], ["In", "2f", 0, 0.5, 0], ["Sn", "1b", 0, 0, 0.5], ["Te", "1d", 0.5, 0.5, 0.5]], "relaxed_in": "r²SCAN+rVV10", "starting_structure": "a calculated one from the Alexandria database"}, "ground_state": {"method": "r²SCAN+rVV10", "program": "dft", "energy_above_hull_meV_per_atom": 139, "band_gap_eV": 0.0, "band_gap_with_spin_orbit_eV": 0.0, "magnetic_order": "none"}, "notes_on_the_results": {"notes": ["When HSE06 is made self-consistent with spin–orbit coupling, there is still no gap."]}, "run_times": {"this_property": ["HSE06 single point with band energies (5 atoms, 128 k-points, bands at 10 k-points): 20 s on 16 vCPUs (AMD EPYC).", "HSE06 single point (5 atoms, 128 k-points): 12 s on 16 vCPUs (AMD EPYC).", "r²SCAN+SOC single point with band energies (5 atoms, 250 k-points, with a search for the band edges over many further k-points): 12 s on 16 vCPUs (AMD EPYC).", "HSE06+SOC single point with band energies (5 atoms, 128 k-points, bands at 4 k-points): 69 s on 16 vCPUs (AMD EPYC).", "r²SCAN single point, 2 runs (5 atoms): 6 s (5×5×5 k-mesh) and 10 s (686 k-points) on 4 vCPUs (AMD EPYC).", "r²SCAN single point with band energies, 3 runs (5 atoms, 360 k-points): from 8 s (bands at 19 k-points) to 15 s (bands at 186 k-points) on 4 vCPUs (AMD EPYC), summing to 33 s.", "r²SCAN single point with band energies (5 atoms, 360 k-points, bands at 543 k-points): 8 s on 16 vCPUs (AMD EPYC).", "Together these used 36 vCPU-minutes."]}}